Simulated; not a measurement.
{"material": "amorphous SiO₂/largely crystalline HfO₂ with an oxide layer of 50% P and 50% Y", "family": "dipole layers between amorphous silica and largely crystalline hafnia", "design": {"dopant": "P", "codopant": "Y", "share": 50}, "added_cations_1e14_per_cm2": {"P": 3.63, "Y": 3.63}, "method": "Learned potentials made this structure. NEP89 quenched the two films, and PET-MAD relaxed them, and then, with every mass set to 25 u, melted the middle of the stack at 5000 K, held it at 3200 K for 4.5 ps, cooled it to 1400 K in 9 ps and then to 100 K, and relaxed it. r²SCAN at 500 eV (PAW, Γ point, dipole correction) then relaxed it for up to 12 steps, towards 0.12 eV/Å. Atoms tagged 0 stayed where the potentials put them, and those tagged 2 moved as one body. A threshold shift is the vacuum step of a blank, which is the same stack with a layer of HfO₂, less this stack's. In trials with P alone, no chain of bonds joined the silica to the hafnia in 3 of 16 cells. The shift of such a cell is that of two separate faces with the oxide between them, and not of a bonded gate stack.", "check_against_measurements": "This method missed its check: for six elements, differences between mean shifts were 0.32 V off, where 0.25 was allowed and predicting no change gives 0.44. That supports a large change's direction, and not its size. The other quantities are unchecked. No measured shift was compared for P. Measured with Y alone, in other stacks: −0.14 V for 0.1 nm of its oxide, and −0.22 V for 0.7 nm (Zheng et al., IEEE Transactions on Electron Devices, 2022).", "limits": "There is no silicon channel, gate metal or fixed charge, and the layer was put at the interface by hand. The potentials have no explicit long-range electrostatics. PET-MAD's energies favour large dipoles more than r²SCAN's do, so it probably exaggerates differences between layers. The slab's free faces can set its gap.", "note": "This is one small glass. Its step scatters by about 0.8 V from glass to glass, so only the mean of many is a prediction. A state's shares are as the DFT code divides it among the atoms, and another division would give other shares.", "caution": "Some of these results are doubtful; see the notes after them.", "zero_of_the_shifts": "The blank only adds HfO₂ to HfO₂, which should shift nothing, yet its vacuum step lies 0.26 ± 0.05 V from that of the stack with no layer, for an unknown cause. So the zero of these shifts is unsure by about that much, and those from the blank were mostly more negative than the measured ones.", "threshold_shift_of_all_cells_V": {"mean": -0.352, "standard_error": 0.103, "cells": 126, "mean_from_the_stack_with_no_layer": -0.091}, "r2SCAN": {"vacuum_step_hafnia_less_silica_eV": -1.392, "slab_gap_eV": 4.442, "highest_filled_state_shares": {"O": 0.96, "Si": 0.0, "Hf": 0.04, "P": 0.0, "Y": 0.0}, "lowest_empty_state_shares": {"O": 0.4, "Si": 0.0, "Hf": 0.59, "P": 0.0, "Y": 0.01}, "threshold_shift_V": -0.031, "largest_force_left_eV_per_angstrom": 0.094, "dopants": {"P": {"effective_coordination_number": 3.91, "oxygen_bond_angstrom": 1.538, "share_of_its_oxygens_on_Si": 0.19, "share_of_its_oxygens_on_Hf": 0.44}, "Y": {"effective_coordination_number": 5.15, "oxygen_bond_angstrom": 2.264, "share_of_its_oxygens_on_Si": 0.33, "share_of_its_oxygens_on_Hf": 0.48}}, "Si_O_Si_bridges": 42, "oxygens_on_one_Si": 11, "O_O_bonds": 0}, "structure_from_the_learned_potentials": {"cell_angstrom": [10.5, 10.5, 30.0], "elements": "O O Si O O O O O O Si Si O Si Si Si O O O Si O O O Si O O O Si Si O O Si O O O Si O Si O O Si O O O O O Si O Si O Si Si O O Si Si Si O O O O O Si O O O O Si Si O O O O Hf Hf O Hf O O Hf O Hf O O Hf Hf O Hf O Hf O O O O O O Hf O O O O O Hf O Hf O O Hf Hf O O Hf O O O O O O O O O Hf O O O O Hf O O Hf Hf Hf O O Hf O Hf Hf O O O O O Hf O O O O P O O O O O Y Y Y O Y O P O O P P O O O O", "tags": "100001000111110101000100000111101001000111011101100111001001000100101010111212121111222121222211111122111121212122212122121122121111222222221122111111111111111111111111", "positions_angstrom": [[5.209, 3.974, 10.249], [2.27, 1.735, 8.498], [4.449, 5.534, 6.3], [8.019, 7.15, 5.307], [8.524, 3.012, 6.532], [0.723, 4.355, 10.512], [5.318, 6.712, 5.559], [0.569, 9.319, 8.748], [6.514, 10.289, 7.798], [2.967, 0.79, 9.627], [3.518, 6.458, 11.97], [5.918, 8.795, 9.931], [0.484, 0.763, 11.508], [1.828, 0.31, 14.195], [6.81, 8.898, 8.615], [8.67, 2.249, 13.202], [5.598, 1.404, 5.935], [8.349, 9.024, 9.232], [6.651, 0.181, 6.2], [6.735, 7.722, 7.505], [9.37, 0.597, 7.951], [2.246, 0.887, 15.628], [8.494, 4.187, 7.644], [1.124, 5.967, 8.423], [9.398, 8.479, 6.998], [2.342, 7.92, 7.276], [1.857, 1.486, 6.91], [9.902, 3.478, 10.269], [4.393, 1.324, 10.148], [2.55, 7.299, 12.919], [7.654, 3.085, 12.193], [7.057, 4.287, 8.345], [4.442, 2.669, 12.378], [2.818, 5.676, 6.206], [5.484, 4.293, 8.69], [0.768, 1.347, 13.226], [4.62, 2.615, 6.432], [8.17, 0.663, 5.763], [8.886, 5.684, 7.228], [6.002, 8.355, 11.502], [1.074, 9.444, 14.654], [7.474, 8.042, 12.035], [1.88, 10.378, 6.678], [4.904, 7.194, 11.575], [10.184, 1.95, 10.78], [1.174, 5.875, 10.067], [4.791, 5.529, 7.895], [10.058, 2.412, 14.003], [5.293, 9.632, 12.367], [1.972, 9.331, 7.911], [1.638, 6.504, 6.956], [8.627, 3.948, 11.197], [10.246, 9.908, 11.79], [4.944, 3.922, 13.296], [9.27, 1.555, 6.628], [6.573, 7.714, 5.885], [2.704, 6.052, 10.605], [0.367, 1.914, 6.351], [4.869, 4.063, 5.7], [6.742, 2.086, 11.267], [4.868, 2.918, 8.034], [9.285, 6.987, 6.346], [3.149, 9.836, 8.903], [6.591, 3.996, 13.04], [9.59, 3.572, 8.672], [6.321, 9.27, 5.413], [5.178, 2.472, 10.954], [9.541, 9.507, 8.254], [1.956, 0.688, 10.887], [3.066, 2.214, 6.113], [4.093, 5.189, 12.81], [0.346, 6.641, 5.955], [4.595, 4.696, 20.611], [8.554, 4.75, 20.468], [5.287, 8.27, 18.053], [3.098, 0.833, 23.155], [6.877, 0.774, 20.954], [8.348, 9.925, 22.677], [3.382, 7.463, 18.384], [6.596, 7.52, 24.69], [1.349, 10.025, 20.508], [7.18, 10.147, 16.431], [8.594, 6.117, 19.023], [6.327, 1.632, 19.294], [10.097, 6.08, 23.167], [3.094, 4.706, 24.64], [8.351, 3.416, 24.263], [2.432, 8.569, 19.723], [4.849, 8.668, 24.261], [6.604, 5.521, 20.827], [1.349, 7.197, 22.874], [4.846, 1.951, 22.87], [4.848, 7.199, 22.872], [3.096, 9.957, 24.623], [7.203, 8.295, 20.363], [8.406, 9.819, 20.629], [0.59, 8.058, 17.03], [7.936, 0.221, 18.719], [2.732, 3.58, 20.157], [10.131, 8.778, 19.91], [10.096, 7.519, 24.689], [3.098, 6.08, 23.167], [2.844, 0.831, 20.889], [3.126, 1.878, 19.145], [1.53, 0.571, 18.596], [10.082, 0.54, 21.05], [6.597, 6.083, 23.164], [1.203, 10.002, 16.838], [10.102, 2.266, 24.683], [4.74, 6.075, 19.164], [8.348, 8.67, 24.262], [4.764, 0.838, 18.326], [8.353, 4.675, 22.684], [1.352, 1.95, 22.865], [1.343, 9.922, 22.676], [4.982, 2.757, 20.117], [6.6, 9.962, 24.633], [2.482, 3.079, 17.539], [4.853, 9.923, 22.677], [10.102, 4.709, 24.641], [1.3, 4.908, 20.482], [3.098, 2.263, 24.69], [7.869, 3.337, 16.641], [5.395, 3.496, 17.42], [4.843, 4.673, 22.684], [4.847, 3.416, 24.265], [10.167, 3.75, 19.61], [6.598, 4.709, 24.635], [3.535, 4.272, 16.381], [6.62, 7.032, 18.978], [10.227, 7.297, 18.619], [3.035, 5.886, 21.12], [8.346, 7.199, 22.872], [10.1, 0.831, 23.157], [6.598, 2.269, 24.686], [1.348, 8.666, 24.261], [6.598, 0.834, 23.158], [3.1, 7.517, 24.693], [10.097, 9.96, 24.632], [8.349, 1.95, 22.87], [10.083, 5.918, 21.091], [1.384, 6.156, 18.914], [1.35, 3.415, 24.263], [1.348, 4.671, 22.682], [8.326, 8.372, 17.819], [5.212, 0.476, 14.528], [2.967, 8.962, 16.939], [4.526, 9.958, 13.663], [0.111, 6.88, 10.722], [4.271, 8.735, 14.577], [10.191, 2.029, 15.518], [3.402, 6.225, 16.711], [0.111, 6.473, 14.223], [9.642, 7.905, 12.222], [10.0, 3.088, 17.369], [4.962, 9.933, 16.545], [3.102, 0.011, 13.208], [2.309, 7.452, 15.001], [6.791, 5.549, 17.388], [8.278, 9.86, 17.411], [7.357, 3.509, 18.983], [4.576, 3.691, 14.836], [0.423, 5.104, 14.82], [6.833, 4.046, 17.491], [1.955, 4.981, 15.017], [9.658, 10.394, 17.031], [10.268, 4.866, 16.185], [10.497, 3.989, 13.785]]}, "structure_after_r2SCAN": {"cell_angstrom": [10.5, 10.5, 30.0], "elements": "O O Si O O O O O O Si Si O Si Si Si O O O Si O O O Si O O O Si Si O O Si O O O Si O Si O O Si O O O O O Si O Si O Si Si O O Si Si Si O O O O O Si O O O O Si Si O O O O Hf Hf O Hf O O Hf O Hf O O Hf Hf O Hf O Hf O O O O O O Hf O O O O O Hf O Hf O O Hf Hf O O Hf O O O O O O O O O Hf O O O O Hf O O Hf Hf Hf O O Hf O Hf Hf O O O O O Hf O O O O P O O O O O Y Y Y O Y O P O O P P O O O O", "tags": "100001000111110101000100000111101001000111011101100111001001000100101010111212121111222121222211111122111121212122212122121122121111222222221122111111111111111111111111", "positions_angstrom": [[5.195, 3.985, 10.246], [2.27, 1.735, 8.498], [4.449, 5.534, 6.3], [8.019, 7.15, 5.307], [8.524, 3.012, 6.532], [0.655, 4.39, 10.542], [5.318, 6.712, 5.559], [0.569, 9.319, 8.748], [6.514, 10.289, 7.798], [2.948, 0.789, 9.625], [3.464, 6.519, 11.914], [5.882, 8.823, 9.894], [0.407, 0.813, 11.436], [1.79, 0.48, 14.045], [6.81, 8.898, 8.615], [8.616, 2.318, 13.237], [5.598, 1.404, 5.935], [8.348, 9.019, 9.234], [6.651, 0.181, 6.2], [6.735, 7.722, 7.505], [9.37, 0.597, 7.951], [2.315, 1.034, 15.451], [8.494, 4.187, 7.644], [1.124, 5.967, 8.423], [9.398, 8.479, 6.998], [2.342, 7.92, 7.276], [1.857, 1.486, 6.91], [9.837, 3.518, 10.275], [4.348, 1.338, 10.196], [2.53, 7.436, 12.827], [7.588, 3.129, 12.215], [7.057, 4.287, 8.345], [4.362, 2.752, 12.386], [2.818, 5.676, 6.206], [5.484, 4.293, 8.69], [0.73, 1.494, 13.098], [4.62, 2.615, 6.432], [8.17, 0.663, 5.763], [8.886, 5.684, 7.228], [5.931, 8.365, 11.452], [0.855, 9.732, 14.521], [7.391, 8.059, 12.005], [1.88, 10.378, 6.678], [4.861, 7.19, 11.472], [10.086, 1.98, 10.731], [1.115, 5.895, 10.058], [4.791, 5.529, 7.895], [10.048, 2.494, 13.953], [5.195, 9.619, 12.301], [1.972, 9.331, 7.911], [1.638, 6.504, 6.956], [8.554, 3.978, 11.197], [10.165, 9.972, 11.75], [4.873, 4.016, 13.282], [9.27, 1.555, 6.628], [6.573, 7.714, 5.885], [2.638, 6.073, 10.585], [0.367, 1.914, 6.351], [4.869, 4.063, 5.7], [6.679, 2.1, 11.326], [4.868, 2.918, 8.034], [9.285, 6.987, 6.346], [3.149, 9.836, 8.903], [6.526, 4.058, 13.045], [9.59, 3.572, 8.672], [6.321, 9.27, 5.413], [5.125, 2.503, 10.984], [9.541, 9.507, 8.254], [1.87, 0.708, 10.822], [3.066, 2.214, 6.113], [4.031, 5.267, 12.761], [0.346, 6.641, 5.955], [4.155, 5.191, 20.414], [8.132, 5.25, 20.286], [4.784, 8.728, 17.926], [2.633, 1.414, 22.94], [6.396, 1.327, 20.747], [7.883, 10.506, 22.461], [2.894, 7.895, 18.263], [6.132, 8.101, 24.474], [0.81, 10.578, 20.288], [6.635, 10.571, 16.299], [8.145, 6.586, 18.824], [5.865, 2.126, 19.022], [9.632, 6.662, 22.951], [2.629, 5.288, 24.425], [7.886, 3.997, 24.047], [1.863, 9.106, 19.494], [4.384, 9.249, 24.045], [6.167, 6.05, 20.624], [0.884, 7.778, 22.659], [4.381, 2.532, 22.654], [4.383, 7.78, 22.656], [2.631, 10.538, 24.408], [6.712, 8.788, 20.156], [7.878, 10.345, 20.435], [0.025, 8.557, 16.918], [7.468, 0.697, 18.524], [2.284, 4.102, 19.966], [9.614, 9.316, 19.779], [9.631, 8.1, 24.474], [2.633, 6.661, 22.951], [2.342, 1.348, 20.7], [2.711, 2.357, 19.009], [0.982, 1.169, 18.332], [9.578, 1.114, 20.83], [6.132, 6.664, 22.948], [0.708, 10.407, 16.589], [9.637, 2.847, 24.468], [4.311, 6.449, 18.901], [7.883, 9.252, 24.046], [4.254, 1.262, 18.206], [7.888, 5.256, 22.468], [0.887, 2.532, 22.649], [0.878, 10.503, 22.461], [4.522, 3.266, 19.867], [6.135, 10.544, 24.417], [2.175, 3.534, 17.331], [4.388, 10.504, 22.462], [9.638, 5.29, 24.425], [0.878, 5.452, 20.303], [2.633, 2.844, 24.474], [7.899, 3.766, 16.696], [5.376, 3.57, 17.258], [4.378, 5.254, 22.468], [4.382, 3.997, 24.049], [9.815, 4.265, 19.459], [6.133, 5.29, 24.419], [3.371, 4.663, 16.254], [6.173, 7.501, 18.766], [9.762, 7.8, 18.536], [2.618, 6.457, 20.885], [7.881, 7.781, 22.657], [9.635, 1.412, 22.941], [6.133, 2.85, 24.47], [0.883, 9.247, 24.045], [6.133, 1.415, 22.942], [2.635, 8.098, 24.477], [9.632, 10.542, 24.416], [7.884, 2.532, 22.654], [9.653, 6.495, 20.861], [0.959, 6.662, 18.702], [0.886, 3.996, 24.047], [0.883, 5.252, 22.466], [7.81, 8.811, 17.667], [5.032, 0.663, 14.302], [2.455, 9.27, 16.79], [4.406, 10.045, 13.542], [0.041, 6.913, 10.666], [4.105, 8.914, 14.552], [10.307, 2.086, 15.461], [3.052, 6.6, 16.572], [0.016, 6.58, 14.038], [9.54, 7.965, 12.13], [10.061, 3.311, 17.356], [4.4, 10.407, 16.402], [2.972, 0.021, 13.022], [2.103, 7.733, 14.856], [6.38, 5.837, 17.202], [7.765, 10.295, 17.232], [7.034, 3.965, 18.953], [4.477, 3.9, 14.829], [0.379, 5.228, 14.652], [6.701, 4.375, 17.393], [1.918, 5.158, 14.789], [9.14, 10.783, 16.803], [10.262, 5.006, 16.018], [10.459, 4.066, 13.674]]}, "notes_on_the_results": {"known_limit": "The melt's height was fixed by an assumed volume for each oxide, mostly near its crystal's, so the added thickness largely repeats that input, and says little about which volumes suit a glass. Also, the blank's own HfO₂ opens about two Si–O–Si bridges a cell, and leaves about four more oxygens on one Si, so a gain in bridges against the blank needn't mean that a layer makes any. "}, "run_times": ["melt and quench of 2 cells with the learned potential PET-MAD, 64 runs (168 atoms): 2,067 to 4,628 s each on 4 vCPUs (AMD EPYC, Intel Xeon).", "r²SCAN relaxation, 128 runs (168 atoms): 126 to 1,154 s each on 16 vCPUs (AMD EPYC, Intel Xeon).", "HSE06 single point, 4 runs (168 atoms): 426 to 1,003 s each on 16 vCPUs (AMD EPYC, Intel Xeon)."]}